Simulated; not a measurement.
{"formula": "YbAgGe", "space_group": "P-62m", "property": "the elastic constants, and the bulk, shear and Young's moduli", "method": {"name": "small strains, starting from the crystal as relaxed in r²SCAN+D3", "program": "our DFT code", "run_in": "r²SCAN+D3", "as_run": ["Our DFT code strained the relaxed crystal, in r²SCAN+D3."], "in_general": "The cell is strained slightly along each independent direction, its atoms are relaxed, and the elastic constants are read from the stresses, in the ground state's own method and magnetic order. The moduli are Hill's means for a dense polycrystal at 0 K. They say how a perfect crystal gives at first, and nothing of when it yields or breaks. Our DFT code, VASP or ABINIT gives the forces and stresses, and our own scripts fit the constants to them. Outside our DFT code they also relax the atoms, and they correct VASP's stress for its cutoff."}, "notes": ["Our DFT code strained the relaxed crystal, in r²SCAN+D3."], "caution": "Some of these results are doubtful; see the notes after them.", "values": {"bulk_modulus_in_GPa": 81, "shear_modulus_in_GPa": 37, "Young's_modulus_in_GPa": 96}, "structure": {"cell": {"a": 7.052, "c": 4.212}, "sites": [["Yb", "3f", 0.4218, 0, 0], ["Ag", "3g", 0.7535, 0, 0.5], ["Ge", "1a", 0, 0, 0], ["Ge", "2d", "1/3", "2/3", 0.5]], "relaxed_in": "r²SCAN+D3", "starting_structure": "a measured one from the Crystallography Open Database"}, "notes_on_the_results": {"notes": ["Elastic constants in GPa (atoms relaxed under strains of about 2%, x along a and y in the plane of a and b): C₁₁ = 118, C₁₂ = 54.0, C₁₃ = 68.8, C₃₃ = 112, C₄₄ = 57.6.", "A polycrystal, by Hill's mean: bulk modulus 81.1 GPa, shear modulus 36.8 GPa, Young's modulus 95.9 GPa, Poisson's ratio 0.30.", "The constants are rough, as a strained cell's electrons converged only loosely."], "on_the_method": {"caveats": ["The constants are rough, as a strained cell's electrons converged only loosely."]}}, "run_times": {"this_calculation": ["Our DFT code, r²SCAN+D3 relaxation in a fixed cell for the elastic constants, 7 runs (9 atoms, 1,600 k-points, spin-polarised): from 3.3 min (3 steps) to 49 min (5 steps) on 16 vCPUs, summing to 2.4 h.", "Our DFT code, r²SCAN+D3 relaxation in a fixed cell for the elastic constants, with its SCF unconverged, 3 runs (9 atoms, 1,600 k-points, spin-polarised): 26 to 74 min each on 16 vCPUs (Intel Xeon), summing to 2.3 h.", "Together these used 76 vCPU-hours."]}}